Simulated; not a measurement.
{"formula": "MgGaAl14", "space_group": "Amm2", "property": "plasma frequency and Fermi velocity", "method": {"name": "r²SCAN", "program": "The DFT code and BoltzTraP2 26.3.1", "known_error": "In our tests on 28 metals, its plasma frequencies missed the measured ones by 13% in the median and were mostly too high, most of all in the magnets Fe and FeSn, at 1.7 and 2.6 times the measured."}, "notes": ["BoltzTraP2 interpolated the bands from 14113 irreducible k-points. The sums over the Fermi surface are at 300 K, without spin–orbit coupling. The plasma frequency is Drude's, unscreened. All electrons are taken to have one mean free path λ, which isn't calculated. Correlations that make electrons heavier are left out."], "structure": {"cell": {"a": 9.399, "b": 5.652, "c": 9.856}, "sites": [["Mg", "2a", 0, 0, 0], ["Ga", "2a", 0, 0, 0.4974], ["Al", "2b", 0.5, 0, 0.0007], ["Al", "2b", 0.5, 0, 0.5008], ["Al", "4c", 0.2491, 0, 0.6663], ["Al", "4c", 0.2529, 0, 0.1684], ["Al", "4d", 0, 0.2492, 0.2504], ["Al", "4e", 0.5, 0.2496, 0.7495], ["Al", "8f", 0.2552, 0.2484, 0.4156]], "relaxed_in": "r²SCAN", "starting_structure": "a calculated one from the Alexandria database"}, "values": {"plasma_frequency_eV": 9.25, "rms_fermi_velocity_1e5_m_per_s": 11.9, "resistivity_times_mean_free_path_1e-16_ohm_m2": 7.24, "lowest_plasma_frequency_eV": 8.9, "highest_plasma_frequency_eV": 9.77, "resistivity_times_mean_free_path_along_best_axis_1e-16_ohm_m2": 6.69, "resistivity_times_mean_free_path_along_worst_axis_1e-16_ohm_m2": 7.64}, "ground_state": {"method": "r²SCAN", "program": "dft", "energy_above_hull_meV_per_atom": 70, "magnetic_order": "none"}, "notes_on_the_results": {"notes": ["The plasma frequency is 9.77 eV along a, 9.06 along b and 8.90 along c, with a root mean square of 9.25. On their own k-mesh, these sums have 0.38 states per eV and atom at the Fermi level.", "The resistivity times λ is 6.69 × 10⁻¹⁶ Ω m² along a, 7.45 along b and 7.64 along c, with a harmonic mean of 7.24."]}, "run_times": {"this_property": ["r²SCAN single point with band energies, 26 runs (16 atoms, 180 k-points): from 9 s (bands at 63 k-points) to 56 s (bands at 1,568 k-points) on 16 vCPUs (AMD EPYC), summing to 15 min.", "BoltzTraP2, band interpolation and Boltzmann transport, 5 runs (16 atoms): from 22 s (12 bands, 959 irreducible k-points) to 68 s (12 bands, 2,496 irreducible k-points) on 4 vCPUs (AMD EPYC), summing to 2.7 min.", "BoltzTraP2, band interpolation and Boltzmann transport, 2 runs (16 atoms, 12 bands): 3.2 min (6,886 irreducible k-points) and 12 min (14,113 irreducible k-points) on 32 vCPUs (AMD EPYC).", "Together these used 12 vCPU-hours."]}}